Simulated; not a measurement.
{"formula": "MgCd2F6", "space_group": "P4_2/mnm", "property": "spin–orbit splittings at the band edges", "method": {"name": "r²SCAN with spin–orbit coupling", "program": "dft", "known_error": "In our tests on 11 semiconductors with no atom heavier than tellurium, r²SCAN's split-off energies were typically 5% under the measured ones (in Carrier and Wei, arXiv:cond-mat/0403409), while its gaps are usually too narrow, and its spin splittings have had only one test against measurement (Sakano et al., arXiv:1205.3005)."}, "notes": ["The bands, and so the gap, were made self-consistent with spin–orbit coupling, with no atom moved.", "The crystal has an inversion, which with time reversal keeps every level twofold, so no band's spins are split.", "Coordinates of k are in the reciprocal axes of the conventional cell.", "The remaining notes are on the crystal's structure and ground state.", "The gap of a halide in r²SCAN is typically 25 to 35% too narrow, by our tests."], "structure": {"cell": {"a": 4.955, "c": 10.026}, "sites": [["Mg", "2a", 0, 0, 0], ["Cd", "4e", 0, 0, 0.3342], ["F", "4f", 0.2851, 0.2851, 0], ["F", "8j", 0.314, 0.314, 0.3484]], "relaxed_in": "r²SCAN", "starting_structure": "a calculated one from the Alexandria database"}, "values": {"r²SCAN_gap_without_the_coupling_eV": 4.51, "r²SCAN_gap_with_the_coupling_eV": 4.5, "valence_top_at": "near k = (0.42, 0, 0)", "conduction_bottom_at": "Γ", "valence_spin_splitting_meV": 0, "valence_spin_splitting_coefficient_α_eV_Å": 0, "conduction_spin_splitting_meV": 0, "conduction_spin_splitting_coefficient_α_eV_Å": 0}, "ground_state": {"method": "r²SCAN", "program": "dft", "energy_above_hull_meV_per_atom": 42, "magnetic_order": "none"}, "notes_on_the_results": {"notes": ["Without the coupling, neither edge is a threefold level that lies clear of the other bands, so no split-off energy is given."]}, "run_times": {"this_property": ["r²SCAN+SOC single point with band energies (18 atoms, 75 k-points, with a search for the band edges over many further k-points): 13 s on 16 vCPUs (Intel Xeon)."]}}